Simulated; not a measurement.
{"series": "The residual resistivity of metals with Ti on sites of the host, about 6 for each 100 of all the crystal's sites", "what_changes": "the host", "about": "These values are gathered from the members' own records, and the series may have further members that aren't given here. A pair of members is compared in the methods that have both. The methods disagree on it if two put it in opposite orders, each by more than any stated margin, and it's otherwise too close to tell if one is within that margin. Signs are counted likewise. A percentage is null where the mean size is within the margin. Agreement between methods doesn't show that they're right.", "quantities": [{"quantity": "the residual resistivity, in µΩ·cm", "methods_and_checks": ["The Kubo–Greenwood formula on plane-wave DFT in VASP, with our own extrapolation from an added scattering rate η to none, in three random supercells of about 200 sites, with their atoms at rest after relaxations by a learned potential and then PBEsol. The cells' scatter leaves a value unsure by several per cent or more, in all the methods alike, so close members' order is unsure. We didn't calculate whether a crystal would hold so much disorder. We compared about 680 of our results with about 3 defects for each 100 sites, in PBEsol, with the dilute limit by another method and program, which they needn't match exactly. In hosts with ample carriers, about 530 defects with no spin gave a median of 0.99 times that limit, with four fifths between 0.78 and 1.22 times, and all between 0.3 and 2.5. Another 70 weak scatterers, whose limit is under 5 µΩ·cm, gave 0.8 to 2.3 times, and 34 that were run with spin 0.2 to 1.9. In semimetals and other hosts with few carriers, 46 gave 0.1 to 3.3 times. That leaves out the cases that we call unresolved and ten whose guests lay in another place, and no larger amount was compared. The functionals share these errors, so their spread is no bound on them. This method narrowly passed its lab check on crystals. r²SCAN (or PBEsol, for three with moments) was off by a factor of 1.32 on average, where our limit for passing is 1.35, against the measured residual resistivities of 21 crystals with 2 to 26% of vacancies or solutes. It gave 0.6 to 1.3 times the measured value, but 3.5 times for one nitride whose perfect crystal is unstable. It put in the right order all ten pairs that differ only in amount, and whose measured values differ by over 20%. None had interstitials or exchanged atoms, and none was of NiAl, TiN, Ru, Mo, Rh or Ir."], "members": [{"member": "Cu (fcc), with 5.8 for each 100 of all its sites", "r²SCAN": 64.6, "PBEsol": 65.8, "LDA": 66.5}, {"member": "Al (fcc), with 5.8 for each 100 of all its sites", "r²SCAN": 33.7, "PBEsol": 32.6, "LDA": 32.5}, {"member": "Ir (fcc), with 5.8 for each 100 of all its sites", "note": "Spin–orbit coupling, which these values lack, raised the resistivity of a lone defect of their sort by 22% in our other runs.", "r²SCAN": 19.3, "PBEsol": 18.5, "LDA": 18.3}, {"member": "Mo (bcc), with 6.0 for each 100 of all its sites", "r²SCAN": 5.3, "PBEsol": 4.8, "LDA": 4.6}, {"member": "Rh (fcc), with 5.8 for each 100 of all its sites", "r²SCAN": 16.3, "PBEsol": 16.0, "LDA": 15.8}, {"member": "Ru (hcp), with 6.2 for each 100 of all its sites", "r²SCAN": 24.3, "PBEsol": 24.0, "LDA": 23.6}, {"member": "Ta (bcc), with 6.0 for each 100 of all its sites", "note": "Spin–orbit coupling, which these values lack, raised the resistivity of a lone defect of their sort by 35% in our other runs.", "r²SCAN": 4.2, "PBEsol": 3.9, "LDA": 3.7}, {"member": "W (bcc), with 6.0 for each 100 of all its sites", "note": "In r²SCAN, PBEsol and LDA a higher range of η moves the value by over 20%. Spin–orbit coupling, which these values lack, raised the resistivity of a lone defect of their sort by 56% in our other runs.", "r²SCAN": 7.2, "PBEsol": 6.3, "LDA": 6.0}], "agreement": {"margin": 2.0, "all methods": {"on_each_member's_sign": {"agree": 8, "disagree": 0}, "on_each_pair's_order": {"agree": 26, "disagree": 0, "too_close_to_tell": 2}}, "PBEsol against r²SCAN": {"on_each_member's_sign": {"agree": 8, "disagree": 0}, "on_each_pair's_order": {"agree": 26, "disagree": 0, "too_close_to_tell": 2}, "mean_difference": -0.375, "mean_absolute_difference_as_percent_of_the_mean_size": 3.1, "mean_absolute_difference_in_changes_between_members_as_percent_of_their_mean_size": 3.4}, "LDA against r²SCAN": {"on_each_member's_sign": {"agree": 8, "disagree": 0}, "on_each_pair's_order": {"agree": 26, "disagree": 0, "too_close_to_tell": 2}, "mean_difference": -0.487, "mean_absolute_difference_as_percent_of_the_mean_size": 4.4, "mean_absolute_difference_in_changes_between_members_as_percent_of_their_mean_size": 4.3}}}]}